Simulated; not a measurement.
{"material": "amorphous Ni₆₇Si₁₉Ir₁₄", "family": "amorphous metals", "design": {"base": "Ni", "second": "Ir", "second_percent": 14, "third": "Si", "third_percent": 19, "fourth": null, "fourth_percent": 0}, "nominal_atomic_percent": {"Ir": 14.0, "Ni": 67.0, "Si": 19.0}, "method": "One cell of this glass, which learned potentials quenched from the melt and DFT then relaxed. One cell's values scatter about the glass's. So fast a quench leaves more disorder than a real glass has, and the composition may really crystallise or unmix. VASP then calculated the cells in r²SCAN at one k-point, without spin. A cell counts as relaxed if no force is over 0.15 eV/Å. For the moduli, our DFT code relaxed the atoms of this cell further, to a tolerance of 0.01 eV/Å, in r²SCAN at one k-point, at VASP's volume and with spin treated as in VASP. No atom moved by more than 0.04 Å. Our DFT code then relaxed the atoms again under each of six strains, at ±1%. A cell gives no moduli if an atom then moves by over 0.15 Å. One k-point is coarse for a metal, so a finer mesh could move the moduli either way. The moduli are Voigt's averages, an upper bound. Neighbours are counted within the mean of their solid-angle shells, and their means are over the atoms. The mean bond length averages each kind of bond's median. The formation energy is from the elements' crystals and molecules, whose runs had their own cutoff and k-meshes, with no correction.", "check_against_measurements": {"summary": "Against measurements on amorphous metals, this method's mean error, and its root-mean-square error in a change, were: density 3% high and 9% (31 cases); Young's modulus 9% low and 17% (58 cases, and 2 with no value). Over amorphous materials of all sorts, they were 1% high and 2% for 50 bond lengths, and 1% high and 13% for 53 coordination numbers. No formation energy or thermal conductivity was compared. Magnetisations were compared almost only for alloys rich in Fe, Co and Ni. The spins start parallel, so a dilute alloy can keep a moment here and really be no ferromagnet, as Co₄₅Y₅₅ did, with 0.12 T. Moduli for which DFT relaxed the atoms under strain, as here, weren't compared with measurements. In those that were, a learned potential proposed how the atoms shift, which relaxes them less fully, and so gives stiffer values. So this record's method is probably further below measured moduli, on average, than that comparison shows.", "properties": {"density": {"bar": "missed, with an error in a change of 9%, against a bar of 5.5% and 80% for predicting no change", "least_change_taken_as_resolved": "10%"}, "Young's modulus": {"bar": "unchecked", "least_change_taken_as_resolved": "22%"}}}, "atoms_in_the_cell": {"Ir": 14, "Ni": 67, "Si": 19}, "density_g_per_cm3": 10.453, "youngs_modulus_gpa": 120.684, "mean_coordination": 12.02, "mean_bond_length_angstrom": 2.506, "formation_energy_ev_per_atom": -0.209, "bulk_modulus_gpa": 225.912, "shear_modulus_gpa": 42.766, "failures": [], "structure_from_the_learned_potential": {"cubic_cell_side_angstrom": 10.427, "positions_angstrom": {"Ir": [[3.594, 3.772, 2.627], [0.532, 5.696, 0.881], [8.283, 6.768, 8.116], [6.233, 3.817, 8.76], [4.0, 8.355, 3.096], [6.827, 4.954, 0.648], [3.555, 7.949, 0.365], [9.739, 3.401, 1.115], [6.45, 8.74, 7.945], [2.051, 1.061, 5.326], [8.764, 7.614, 4.193], [6.365, 1.114, 8.187], [7.456, 2.214, 0.059], [0.305, 8.718, 0.357]], "Ni": [[6.349, 8.563, 4.348], [5.405, 2.213, 1.765], [0.09, 6.519, 9.102], [5.304, 6.252, 4.375], [5.845, 6.241, 7.741], [9.127, 0.254, 0.316], [0.062, 9.623, 2.822], [10.217, 8.621, 7.977], [4.017, 3.699, 10.382], [0.054, 0.345, 6.799], [6.44, 7.614, 0.062], [8.288, 9.994, 4.042], [8.947, 5.297, 2.598], [1.49, 6.823, 7.139], [4.872, 6.339, 1.86], [7.168, 6.663, 5.825], [9.703, 5.251, 4.894], [4.3, 10.289, 7.554], [4.847, 1.39, 10.002], [1.315, 2.122, 3.046], [8.608, 0.063, 8.381], [7.112, 0.52, 2.073], [9.306, 1.281, 2.415], [8.68, 4.601, 9.426], [4.454, 1.654, 5.848], [4.858, 5.936, 9.915], [9.017, 3.121, 5.87], [0.621, 4.13, 9.341], [2.766, 7.876, 5.363], [8.308, 8.814, 1.675], [4.686, 10.257, 1.397], [3.668, 5.907, 6.246], [1.742, 3.507, 0.998], [0.833, 3.241, 5.266], [2.841, 10.324, 9.778], [7.565, 3.172, 2.363], [0.287, 9.051, 5.321], [4.15, 2.562, 7.956], [1.017, 4.618, 3.147], [10.085, 1.1, 4.595], [8.404, 2.573, 8.08], [0.807, 7.018, 4.231], [4.145, 9.837, 5.13], [5.474, 2.874, 4.155], [3.219, 3.613, 5.056], [5.384, 4.376, 6.151], [1.826, 7.514, 2.155], [0.617, 0.217, 9.049], [8.638, 6.627, 0.407], [8.374, 8.993, 6.317], [7.364, 4.488, 4.537], [6.69, 2.529, 6.284], [3.028, 6.003, 3.708], [0.411, 2.485, 7.578], [0.844, 1.116, 0.905], [7.654, 1.8, 4.239], [2.328, 9.936, 1.781], [10.09, 4.916, 7.262], [2.433, 5.852, 9.384], [2.074, 9.331, 7.154], [6.846, 10.112, 10.307], [3.642, 1.218, 3.367], [7.072, 6.725, 2.629], [6.379, 10.425, 5.945], [2.164, 2.275, 9.458], [2.108, 4.154, 7.378], [3.853, 7.675, 8.123]], "Si": [[5.871, 4.596, 2.799], [2.376, 1.12, 7.628], [5.035, 7.895, 6.124], [8.527, 8.615, 9.694], [5.727, 0.51, 3.803], [8.425, 0.905, 6.225], [9.562, 3.241, 3.626], [2.049, 9.549, 3.964], [4.081, 4.805, 8.16], [9.978, 7.348, 2.246], [4.894, 9.401, 9.568], [9.801, 7.091, 6.304], [1.831, 8.134, 9.088], [3.129, 1.679, 1.143], [6.122, 8.698, 2.044], [1.633, 5.298, 5.409], [2.88, 5.573, 1.204], [7.659, 4.65, 6.972], [9.933, 2.079, 9.618]]}}, "structure_relaxed_by_dft": {"cubic_cell_side_angstrom": 10.437, "positions_angstrom": {"Ir": [[3.582, 3.78, 2.632], [0.54, 5.67, 0.906], [8.322, 6.86, 8.023], [6.209, 3.766, 8.797], [4.028, 8.283, 3.092], [6.9, 4.928, 0.652], [3.717, 7.959, 0.337], [9.697, 3.408, 1.079], [6.382, 8.738, 7.778], [1.977, 0.914, 5.255], [8.781, 7.692, 4.209], [6.366, 1.032, 8.18], [7.459, 2.158, 0.086], [0.243, 8.634, 0.337]], "Ni": [[6.377, 8.631, 4.164], [5.441, 2.204, 1.859], [0.087, 6.525, 9.14], [5.276, 6.293, 4.341], [5.868, 6.231, 7.814], [9.169, 0.213, 0.433], [0.011, 9.665, 2.77], [10.27, 8.63, 8.031], [3.975, 3.625, 10.405], [0.013, 0.35, 6.863], [6.468, 7.524, 10.159], [8.323, 10.058, 4.133], [8.979, 5.293, 2.621], [1.528, 6.836, 7.238], [4.895, 6.259, 1.841], [7.134, 6.7, 5.789], [9.717, 5.292, 4.91], [4.269, 10.291, 7.462], [4.971, 1.4, 10.105], [1.304, 2.186, 3.119], [8.66, 0.075, 8.484], [7.163, 0.465, 2.097], [9.306, 1.327, 2.481], [8.671, 4.655, 9.355], [4.357, 1.671, 5.854], [4.86, 5.798, 9.948], [8.995, 3.185, 5.925], [0.593, 4.118, 9.362], [2.768, 7.918, 5.443], [8.232, 8.752, 1.721], [4.733, 10.281, 1.484], [3.666, 5.918, 6.265], [1.713, 3.496, 1.003], [0.848, 3.249, 5.349], [2.937, 10.379, 9.735], [7.606, 3.159, 2.402], [0.264, 9.19, 5.248], [4.152, 2.458, 8.043], [1.021, 4.636, 3.209], [10.03, 1.198, 4.681], [8.39, 2.566, 8.122], [0.83, 7.074, 4.217], [4.133, 9.881, 5.015], [5.442, 2.922, 4.224], [3.221, 3.703, 5.069], [5.481, 4.537, 6.078], [1.857, 7.521, 2.079], [0.672, 0.193, 9.119], [8.65, 6.622, 0.422], [8.429, 9.039, 6.372], [7.401, 4.516, 4.526], [6.631, 2.574, 6.344], [2.998, 6.03, 3.735], [0.384, 2.499, 7.609], [0.856, 1.173, 0.978], [7.606, 1.826, 4.3], [2.327, 9.899, 1.688], [10.159, 4.97, 7.255], [2.452, 5.831, 9.382], [2.036, 9.359, 7.193], [6.89, 10.068, 10.347], [3.596, 1.282, 3.38], [7.083, 6.661, 2.716], [6.375, 0.007, 5.854], [2.126, 2.265, 9.456], [2.11, 4.159, 7.414], [3.867, 7.711, 8.079]], "Si": [[5.887, 4.552, 2.793], [2.332, 1.164, 7.561], [5.028, 7.927, 6.002], [8.532, 8.603, 9.702], [5.699, 0.578, 3.741], [8.364, 0.962, 6.329], [9.562, 3.279, 3.681], [2.039, 9.399, 3.854], [4.111, 4.736, 8.127], [9.995, 7.338, 2.268], [4.958, 9.482, 9.493], [9.923, 7.178, 6.266], [1.899, 8.178, 9.171], [3.147, 1.67, 1.138], [6.011, 8.456, 1.753], [1.591, 5.354, 5.475], [2.89, 5.564, 1.18], [7.66, 4.691, 7.046], [9.922, 2.014, 9.653]]}}, "run_times": ["tight r²SCAN relaxation in our DFT code, 6 runs (100 atoms): 27 to 68 s each on 16 vCPUs (AMD EPYC, Intel Xeon).", "r²SCAN relaxations in our DFT code at a strain of each sign, 30 runs (100 atoms): 45 to 152 s each on 16 vCPUs (AMD EPYC, Intel Xeon)."]}